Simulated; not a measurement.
{"formula": "CaNiIrP2", "space_group": "I-4m2", "property": "electric field gradients and quadrupole couplings", "method": {"name": "r²SCAN", "program": "our DFT code", "known_error": "These runs use's own PAW data, which differ from the ground state's."}, "notes": ["The gradients are for atoms at rest. Vzz is the tensor's principal value of largest size. A coupling is the size of eQVzz/h, for the isotope's tabulated quadrupole moment Q (Stone, IAEA, INDC(NDS)-0833, 2021).", "Spin–orbit coupling is left out, which can move the gradients at and beside Ir. In our tests it moved some heavy elements' by next to nothing, and Bi's in Bi₂Se₃ by over half."], "caution": "Some of these results are doubtful; see the notes after them.", "structure": {"cell": {"a": 3.97, "c": 9.558}, "sites": [["Ca", "2a", 0, 0, 0], ["Ni", "2c", 0, 0.5, 0.25], ["Ir", "2d", 0, 0.5, 0.75], ["P", "4e", 0, 0, 0.3799]], "relaxed_in": "r²SCAN", "starting_structure": "a calculated one from the Alexandria database"}, "values": {"sites": {"Ca": {"Vzz_1e21_V_per_m2": -0.95, "asymmetry": 0.0, "isotope": "43Ca", "quadrupole_coupling_size_MHz": 0.934, "highest_NQR_line_MHz": 0.2}, "Ni": {"Vzz_1e21_V_per_m2": 3.19, "asymmetry": 0.0, "isotope": "61Ni", "quadrupole_coupling_size_MHz": 12.5, "highest_NQR_line_MHz": 6.26}, "Ir": {"Vzz_1e21_V_per_m2": -5.79, "asymmetry": 0.0, "Vzz_axis": "along c", "isotope": "191Ir", "quadrupole_coupling_size_MHz": 114, "highest_NQR_line_MHz": 57.1}, "P": {"Vzz_1e21_V_per_m2": 4.66, "asymmetry": 0.06}}}, "ground_state": {"method": "r²SCAN", "program": "our DFT code", "energy_above_hull_meV_per_atom": 122, "magnetic_order": "none"}, "notes_on_the_results": {"notes": ["By Löwdin's projections in our DFT code, Ir's d orbitals hold 8.18 electrons, and dxy + dx²−y² − (dxz + dyz)/2 − dz² is −0.07, with z along the axis of Vzz. These counts move charge from anions to cations, so they compare only between sites with like neighbours, and to about 0.03 electron. A positive imbalance makes Vzz more positive, but uneven p orbitals, which aren't counted, often outweigh it.", "The gradient at Ir is less sure than the known error says.", "The gradient at Ni is less sure than the known error says. In our repeats of gradients over 0.3 × 10²¹ V/m² that passed our other checks, our DFT code's and VASP's sizes differed by over a quarter at 17 of 48 sites of Ni, against 4% of the sites of most other elements.", "At Ca, Ni and P, a coarser mesh of k-points may change the gradient by up to a quarter, or by 0.04 × 10²¹ V/m² where it is small."]}, "run_times": {"this_property": ["Our DFT code, r²SCAN single point with electric field gradients (5 atoms, 5,400 k-points): 55 s on 4 vCPUs (Intel Xeon).", "Our DFT code, r²SCAN single point with electric field gradients on a coarser k-mesh as a check (5 atoms, 3,087 k-points): 18 s on 4 vCPUs (Intel Xeon).", "Our DFT code, r²SCAN single point (5 atoms, 1,200 k-points): 27 s on 4 vCPUs (Intel Xeon).", "Together these used 6.7 vCPU-minutes."]}}